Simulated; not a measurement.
{"formula": "V3Se4", "space_group": "C2/m", "property": "shifts of the vibrations at Γ with pressure", "method": {"name": "harmonic modes at Γ, from force constants by displacements in r²SCAN, in cells with 2% less and more volume, with the shape and atoms relaxed, in the same magnetic order", "program": "The DFT code, with our own scripts for the modes and their slopes", "known_error": "In our only test on a metal, Sb, the slope was nearly twice the measured one, while in 14 insulators without moments, half of 62 measured slopes, all under 10 cm⁻¹ per GPa, were met within 0.4."}, "notes": ["A Grüneisen parameter is −d ln ν/d ln V, and a slope is that times the frequency over the bulk modulus, both at zero pressure and 0 K.", "In our tests, two codes' Grüneisen parameters differed by up to 0.15 for lines above 170 cm⁻¹, and mostly by up to 0.4 for those from 90 to 150, and none under 90 was compared. For a line near 90 cm⁻¹ that pressure softens fast, they were −5.9 and −4.4.", "In our tests on 20 non-magnetic metals in r²SCAN, 1.5 times the k-points along each axis changed the highest line's Grüneisen parameter by 3% or less in 18, and by 10 and 14% in the other two.", "The magnetic order lowers the symmetry, and so splits some lines. Their means are given.", "The cell's angles change too, so the axes' changes needn't add up to the volume's.", "The k-points can move a metal's low modes far: in our tests a denser mesh raised one by half in one metal, and made a large imaginary one real in another.", "The remaining notes are on the crystal's structure and ground state.", "r²SCAN can give a metal moments that are too large, or that the real one lacks, and can choose the wrong order.", "r²SCAN's large moments on V made several metals' volumes over 5% too large in our tests."], "caution": "Some of these results are doubtful; see the notes after them.", "values": {"highest_mode_slope_cm-1_per_GPa": 5.4, "highest_mode_gruneisen_parameter": 1.34, "least_gruneisen_parameter_of_modes_from_50_cm-1": 0.6, "modes": [{"frequency_cm-1": 113, "symmetry": "Bg", "allowed_in": "Raman", "gruneisen_parameter": 0.6, "slope_cm-1_per_GPa": 0.9, "kinetic_energy_and_motion": "Se 73%, V 27%"}, {"frequency_cm-1": 126, "symmetry": "Ag", "allowed_in": "Raman", "gruneisen_parameter": 0.8, "slope_cm-1_per_GPa": 1.4, "kinetic_energy_and_motion": "Se 85%"}, {"frequency_cm-1": 129, "symmetry": "Bu", "allowed_in": "infrared", "gruneisen_parameter": 2.2, "slope_cm-1_per_GPa": 4.1, "kinetic_energy_and_motion": "Se 75%, V 25%"}, {"frequency_cm-1": 138, "symmetry": "Au", "allowed_in": "infrared", "gruneisen_parameter": 0.9, "slope_cm-1_per_GPa": 1.8, "kinetic_energy_and_motion": "Se 74%, V 26%"}, {"frequency_cm-1": 154, "symmetry": "Ag", "allowed_in": "Raman", "gruneisen_parameter": 1.6, "slope_cm-1_per_GPa": 3.5, "kinetic_energy_and_motion": "Se 72%, V 28%"}, {"frequency_cm-1": 164, "symmetry": "Bg", "allowed_in": "Raman", "gruneisen_parameter": 1.4, "slope_cm-1_per_GPa": 3.2, "kinetic_energy_and_motion": "Se 100%"}, {"frequency_cm-1": 167, "symmetry": "Bu", "allowed_in": "infrared", "gruneisen_parameter": 1.8, "slope_cm-1_per_GPa": 4.2, "kinetic_energy_and_motion": "V 51%, Se 49%"}, {"frequency_cm-1": 181, "symmetry": "Ag", "allowed_in": "Raman", "gruneisen_parameter": 1.04, "slope_cm-1_per_GPa": 2.6, "kinetic_energy_and_motion": "Se 89%"}, {"frequency_cm-1": 196, "symmetry": "Ag", "allowed_in": "Raman", "gruneisen_parameter": 1.36, "slope_cm-1_per_GPa": 3.7, "kinetic_energy_and_motion": "Se 93%"}, {"frequency_cm-1": 208, "symmetry": "Bu", "allowed_in": "infrared", "gruneisen_parameter": 2.0, "slope_cm-1_per_GPa": 5.8, "kinetic_energy_and_motion": "V 60%, Se 40%; stretches V–Se"}, {"frequency_cm-1": 209, "symmetry": "Au", "allowed_in": "infrared", "gruneisen_parameter": 1.85, "slope_cm-1_per_GPa": 5.4, "kinetic_energy_and_motion": "V 74%, Se 26%; stretches V–Se"}, {"frequency_cm-1": 222, "symmetry": "Bu", "allowed_in": "infrared", "gruneisen_parameter": 1.8, "slope_cm-1_per_GPa": 5.6, "kinetic_energy_and_motion": "V 64%, Se 36%; stretches V–Se"}, {"frequency_cm-1": 243, "symmetry": "Ag", "allowed_in": "Raman", "gruneisen_parameter": 1.46, "slope_cm-1_per_GPa": 5.0, "kinetic_energy_and_motion": "V 66%, Se 34%; stretches V–Se"}, {"frequency_cm-1": 246, "symmetry": "Bg", "allowed_in": "Raman", "gruneisen_parameter": 1.32, "slope_cm-1_per_GPa": 4.6, "kinetic_energy_and_motion": "V 73%, Se 27%; stretches V–Se"}, {"frequency_cm-1": 258, "symmetry": "Au", "allowed_in": "infrared", "gruneisen_parameter": 1.21, "slope_cm-1_per_GPa": 4.4, "kinetic_energy_and_motion": "V 68%, Se 32%; stretches V–Se"}, {"frequency_cm-1": 263, "symmetry": "Bu", "allowed_in": "infrared", "gruneisen_parameter": 1.33, "slope_cm-1_per_GPa": 4.9, "kinetic_energy_and_motion": "V 68%, Se 32%; stretches V–Se"}, {"frequency_cm-1": 268, "symmetry": "Ag", "allowed_in": "Raman", "gruneisen_parameter": 1.18, "slope_cm-1_per_GPa": 4.4, "kinetic_energy_and_motion": "V 74%, Se 26%; stretches V–Se"}, {"frequency_cm-1": 285, "symmetry": "Bu", "allowed_in": "infrared", "gruneisen_parameter": 1.34, "slope_cm-1_per_GPa": 5.4, "kinetic_energy_and_motion": "V 67%, Se 33%; stretches V–Se"}], "bulk_modulus_GPa": 71, "percent_change_of_axes_for_1_percent_of_volume": {"a": 0.32, "b": 0.39, "c": 0.34}}, "structure": {"cell": {"a": 13.303, "b": 3.601, "c": 6.352, "beta": 116.88}, "sites": [["V", "2a", 0, 0, 0], ["V", "4i", 0.2571, 0, 0.2914], ["Se", "4i", 0.1146, 0, 0.4479], ["Se", "4i", 0.3647, 0, 0.0257]], "relaxed_in": "r²SCAN", "starting_structure": "a measured one from the Crystallography Open Database"}, "ground_state": {"method": "r²SCAN", "program": "dft", "energy_above_hull_meV_per_atom": 0, "magnetic_order": "antiferromagnetic"}, "notes_on_the_results": {"notes": ["If it's really a metal, free electrons largely hide the infrared lines.", "A separate calculation of its harmonic spectrum, by frozen waves, found no imaginary mode at its own wavevectors.", "The remaining notes are on the crystal's structure and ground state.", "Its volume ends 6% larger than in the measured structure from which it began, which is beyond the usual error.", "In its magnetic order, a distortion strains the crystal by up to 1.1% and shifts atoms by up to 0.04 Å, which is averaged out in the structure that is given.", "The ground state's bands, in r²SCAN, touch or overlap only slightly, and that functional can close a real gap."]}, "run_times": {"this_property": ["r²SCAN relaxation in a fixed cell, 9 runs (14 atoms, 336 k-points, spin-polarised): from 46 s (1 step) to 1.8 min (4 steps) on 16 vCPUs (AMD EPYC), summing to 12 min.", "r²SCAN finite-difference Γ-point phonons with their ground state, 3 runs (14 atoms, 336 k-points, spin-polarised): 76 to 80 min each on 16 vCPUs (AMD EPYC), summing to 3.9 h.", "Together these used 66 vCPU-hours."]}}